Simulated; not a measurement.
{"formula": "V2O3(SeO4)2", "space_group": "C2/c", "property": "elastic stiffness", "method": {"name": "r²SCAN, from the stresses under strains of about 1% with the atoms relaxed, at 0 K", "program": "dft", "known_error": "In our tests of r²SCAN on semiconductors and insulators without moments, the bulk modulus was typically 6% from the measured one (167 crystals), and the shear modulus 4%, mostly too high (57)."}, "notes": ["The constants are the independent ones, in Voigt's notation, with x along a and y in the plane of a and b.", "The first three moduli are a polycrystal's, as Hill's means of Reuss's and Voigt's bounds, and they give the sound speeds and the Debye temperature. The hydrostatic bulk modulus is a single crystal's, in the limit of zero pressure. The minimum conductivity is Cahill's estimate of what vibrations alone would carry in the same solid fully disordered, at high temperature, and isn't the crystal's.", "An elastically stable crystal can still have unstable vibrations.", "The remaining notes are on the crystal's structure and ground state.", "In our tests on thirteen oxides of pentavalent V, the gap in r²SCAN was from 13% narrower than the measured one to 30% wider, and more often wider."], "caution": "Some of these results are doubtful; see the notes after them.", "structure": {"cell": {"a": 15.398, "b": 5.567, "c": 9.815, "beta": 111.54}, "sites": [["V", "8f", 0.1214, 0.0863, 0.2933], ["Se", "8f", 0.1467, 0.3647, 0.5995], ["O", "4e", 0, 0.1123, 0.25], ["O", "8f", 0.0909, 0.4059, 0.1254], ["O", "8f", 0.0956, 0.1095, 0.6181], ["O", "8f", 0.1474, 0.3634, 0.4306], ["O", "8f", 0.1514, 0.1157, 0.9113], ["O", "8f", 0.2445, 0.151, 0.2805]], "relaxed_in": "r²SCAN", "starting_structure": "a calculated one from the Materials Project"}, "values": {"bulk_modulus_GPa": 36.5, "shear_modulus_GPa": 27.0, "young_modulus_GPa": 65.0, "poisson_ratio": 0.2, "elastically_stable": true, "elastic_constants_GPa": {"C11": 112, "C12": 41.4, "C13": 13.2, "C22": 90.0, "C23": 16.6, "C33": 40.4, "C44": 26.0, "C55": 35.5, "C66": 29.4, "C15": 3.8, "C25": -8.5, "C35": -11.5, "C46": -10.6}, "density_g_per_cm3": 3.7, "hydrostatic_bulk_modulus_GPa": 30.2, "bulk_modulus_bounds_GPa": [30.2, 42.8], "shear_modulus_bounds_GPa": [24.4, 29.6], "universal_anisotropy_index": 1.5, "bulk_over_shear_modulus": 1.35, "young_moduli_along_x_y_z_GPa": [89.6, 69.9, 33.8], "linear_compressibilities_along_x_y_z_per_TPa": [3.67, 5.89, 23.6], "longitudinal_sound_speed_km_per_s": 4.43, "transverse_sound_speed_km_per_s": 2.7, "mean_sound_speed_km_per_s": 2.98, "debye_temperature_K": 377, "minimum_lattice_thermal_conductivity_W_per_m_K": 0.99}, "ground_state": {"method": "r²SCAN", "program": "dft", "energy_above_hull_meV_per_atom": 28, "magnetic_order": "none"}, "notes_on_the_results": {"notes": ["The crystal is so anisotropic that its polycrystal's bulk modulus, and what follows from that, is only a rough guide."]}, "run_times": {"this_property": ["r²SCAN relaxation in a fixed cell for the elastic constants, 8 runs (30 atoms, 60 k-points): from 60 s (7 steps) to 3.1 min (8 steps) on 4 vCPUs, summing to 14 min.", "r²SCAN relaxation in a fixed cell for the elastic constants (30 atoms, 60 k-points, 4 steps): 14 s on 16 vCPUs (AMD EPYC).", "Together these used 60 vCPU-minutes."]}}